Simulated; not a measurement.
{"film": "Ni2Si", "face": "δ-Ni₂Si(100)", "precursor": "Ni(CH2CHCH2)Cp", "co_reactants": ["SiH4"], "abbreviations": {"CpH": "cyclopentadiene, C5H6", "Cp": "cyclopentadienyl, C5H5"}, "about": "A calculated cycle of thermal atomic layer deposition (ALD), in growth on one face of the film itself, so it says nothing of nucleation on another material. Its values are calculated, and use a measurement only where they say so. The precursor and the process may never have been tried, and volatility wasn't calculated. * marks an adsorbed species, (g) a gas and (s) a solid. Formulas show which atoms are joined, and no multiple bonds.", "caveat": "In rev-vdW-DF2's tests of this slab with Cl, CO and an adatom, a finer k-mesh than the energies' moved an energy of adsorption by up to 0.007 eV (0.5%), a wider cell (where the site was the same) by 0.009 eV (0.7%), and more held layers by 0.07 eV (5.0%), where the percentages are of those energies' mean size. The film is taken to be this form of the crystal, though it may grow in another, or be amorphous.", "series": ["Thermal ALD on δ-Ni₂Si(100) with SiH4, in which the metal's precursor changes", "Thermal ALD on δ-Ni₂Si(100) from Ni(CH2CHCH2)Cp, in which the co-reactant changes", "Thermal ALD from Ni(CH2CHCH2)Cp and SiH4, in which the film or its face changes"], "conditions": "Ni(CH2CHCH2)Cp at 10 Pa for 2 s, then SiH4 at 100 Pa for 10 s, each followed by 5 s in vacuum.", "method": {"slab": "The slab was cut from the crystal at rev-vdW-DF2's lattice (a = 5.016, b = 3.715, c = 7.040 Å), and is 6.9 Å thick, with its lowest 44% of atoms held and Ni outermost. In rev-vdW-DF2 it had the lowest surface energy, by only 1 to 3%, of 57 endings of 9 low-index faces that aren't polar, each in its smallest cell, at chemical potentials midway between those of the film's equilibria with its two neighbouring solids.", "dft": "Plane-wave PAW DFT in our DFT code. Each adsorbed fragment and each step was calculated alone on a slab about 11 to 14 Å wide. Learned potentials proposed poses and paths, and rev-vdW-DF2 gave the structures and the adsorbates' harmonic vibrations. r²SCAN+rVV10, optB88-vdW and RPBE are single points on those. optB88-vdW is close kin to rev-vdW-DF2, so their agreement shows little. RPBE has no dispersion, and can leave a molecule unbound on those structures, which acts as a false barrier to its landing, so its kinetics means little for bulky precursors.", "network": "The steps were listed by rule: the loss of each ligand, the scissions of small fragments, chosen transfers of H and of ligands, and the ways to volatile products. A step outside that list may be faster. A metal complex or silane that any of our cycles doses is taken only in the pose in which it lands, even where a step makes it on the face. Some have a form that is lower by 0.2 to about 2 eV, so such a step can be far too slow. A larger ligand breaks down only by the one or two routes that a rough search with the learned potential PET-MAD found easiest, and takes H in one order. That choice matters: for one Ru precursor, adding other cycles' carbon fragments cut the growth 7 to 600 times, and the precursor's own deposition thousands of times.", "rates": "Harmonic transition-state theory, on the adsorbates' own modes less a saddle's lowest, with those under 50 cm⁻¹ raised to that, and ideal gases with their full entropy. There's no tunnelling, and equivalent paths count once. Diffusion and a molecule's landing in its adsorbed state are assumed to have no barrier. An atom joins or leaves a solid, with no barrier, as a bare adatom. On a flat face a lone one usually lies well above the solid, so the last ligand may leave more easily at a real step or island. A metal atom can also do so with one of the face's O, as at a kink, and in a further run with one halogen. Either can give etching, which may or may not be real. Where DFT's layers of a compound film's own elements, or of Al or Zn, gather into islands, atoms also pass straight between those and the solids, which can speed etching as well as growth, though a step's values are a lone adatom's. Other atoms first have to leave theirs.", "simulation": "Our own mean-field rate equations, with 15 sites a nm² and nothing fitted to measurements, ran from the clean face for up to 100 cycles. Residues can go on building up for thousands, so even a growth that isn't marked as still changing may later fall, or stop. By-products never return, one with a metal, Si or B but no C or H leaves no faster than its vapour pressure in that functional allows (where it isn't also a reactant, and the calculated solids and 100 Pa of O2 can make it up; RPBE's is often many powers of ten above the others', and can give false etching), and the face keeps its structure. In a cycle, residues stay on top and block the face, and a solid that their chemical potentials favour is only noted. The precursor was also run by itself, on the steps that all its cycles on this face share, and once more with its metal's carbides, nitrides, oxides and phosphides free to grow and one atomic layer of the film within reach. Any carbon of its own can also become graphite, with no barrier, in a third such run, and in no other. In those three its own O, and its N except on a nitride, are crowded as its other fragments are. No other solid has a surface of its own, so the model can miss the growth of an oxide that ends a real window. The cycles ended sooner only where they repeated exactly, or were very slow to integrate. Any others are marked as still changing if their deposit varied by over 5% plus 0.005 atoms a nm² in the last 30, unless they swing. A swing's mean can depend on the time steps. The metal and each calculated compound of the film's two elements can grow, with no barrier to nucleation or to mixing, though a bare metal atom reaches a compound only through its pure solid, and one atomic layer of the earlier film can react in each cycle, or in the whole of a reactant's run by itself. Many windows rest on that depth. Si or B that nothing takes up stays adsorbed, so its dose limits itself by assumption. Bare foreign adatoms that are under 1e-20 a site name no solid, unless the face also holds islands of them, or bare carbon chains.", "crowding": "A fragment's binding weakens as in DFT's layers of it, or of one with the same two or more atoms other than H, and steeply beyond the densest, which a small cell can make too sharp for a large ligand. Any other, and NH3, is raised by the layer's spreading pressure times its van der Waals footprint, and if it's volatile by at most its binding. Any attraction in DFT's layers is left out, unless single atoms gather into islands. A gas with a calculated vapour pressure counts as volatile above 1e-4 Pa, a sharp switch that can itself start or stop the growth. Only this cycle's own layers lend their curves, so another cycle on this face may crowd the same fragment differently. A molecule that may lie on top of the layer takes almost no room, so one that evaporates slowly can pile up past a layer. A metal complex's saddle is raised as its reactants are, and any other by the mean of its two sides. There are no hydrogen bonds between unlike species, so NH3 and H2O are hindered too much. In 5678 of our rev-vdW-DF2 calculations of a fragment or a saddle in a layer of another, made after this rule was chosen, the mean rise was 0.52 eV, and 0.80 eV by this rule, whose mean error was 0.50 eV (77% of the rises' mean size). 40% of those layers were of O, CO, Cl or F, and 75% on pure metals. A full layer can jam, since a step's products need their whole size in it, which can give a false lack of growth. Growth can be very sensitive to those sizes: making one residue 7% smaller cut one cycle's a hundredfold, and giving fragments that differ only in H their own sizes, in place of one, moved some onsets by over 200 K, in several functionals alike. The model also assumes that H crowds only H, that bare metal atoms crowd only each other, that a co-reactant's own O, N, halogen, Si, B, Al or Zn species crowd only each other (but for O beside a halide or oxide precursor), and that all the rest crowd each other. In DFT's layers those groups do crowd each other. The assumption stands in for a real layer's defects and for reactions on top of it, so the groups' amounts can add up to more than a real face holds. One further run has a single group. Where a layer was calculated in two cells, and its lone fragment binds more strongly in the wider one than in the narrower, that gain is left out, as is any smaller repulsion."}, "checks_against_measurements": ["This model missed our pass mark against published processes (70% of each outcome right, and temperatures within 50 K, better than guessing their median and 75% in order). So did an earlier version, whose cases guided its changes. It ran at its own doses, on flat faces, and is fitted to no case, but wasn't built blind to any. Growth counted, self-limited or not, at any temperature that the paper tried, unless one foreign solid stayed favoured. The figures are rev-vdW-DF2's. Its new cases are too few for a pass. Of 6 processes that grew the metal, it grew it in 3, but all of those are just old cases with one more dose. In 6 that grew an oxide or a nitride, it grew no metal, but nothing else either. For 7 precursors, its temperatures of decomposition were a mean 219 K from the published ones (42% of the absolute temperature; +162 K with its sign), or 120 K (23%; +40 K) if their carbon can become graphite, against 85 K for guessing their median. Many of the published ones are only upper bounds, and one is disputed. On the old cases, which are no test of the changes, it grew the metal in 19 of the 24 that did (RPBE in 4, and rev-vdW-DF2 in 2 if every adsorbate crowds every other), and wrongly in 3 of the 11 that didn't. It was off by 78 K (16%; +58 K) in 18 lowest reported temperatures of growth, against 47 K for guessing, and by 267 K (50%; +255 K) in 8 of decomposition, or 126 K (24%; +37 K) with graphite, against 86 K. Temperatures outside 50 to 650 °C count as those ends, and without graphite 9 of the 15 precursors didn't decompose below 650 °C. Most of the processes that grew the metal burn the ligands of Ru, Rh or Ir, and none confirms the model's growth from a chloride, or of a silicide or an aluminide.", "Against the tabulated enthalpies of 26 whole reactions of 12 precursors (halides, carbonyls and RuO₄), for each molecule of precursor, the mean absolute error was 1.57 eV (47% of the mean size) in rev-vdW-DF2, 1.59 (47%) in r²SCAN+rVV10, 1.94 (57%) in optB88-vdW and 1.76 (52%) in RPBE. Every one was too far uphill in every method, so the methods' spread doesn't show this error. VASP repeated three of them in all but RPBE, and was a further 0.05 to 0.36 eV uphill (2% to 13% of the error). In rev-vdW-DF2, 93 differences between them of over 0.3 eV (5.1 on average) were 15% off, and 95% had the right sign. So rev-vdW-DF2 missed our pass mark (0.5 eV and 15%). For 3 that burn two precursors' ligands, the mean absolute error was 5.53 eV (8.9% of the mean size) in rev-vdW-DF2, 4.46 (7.1%) in r²SCAN+rVV10, 5.67 (9.1%) in optB88-vdW and 4.88 (7.8%) in RPBE. So rev-vdW-DF2 missed our pass mark (the same).", "Against 15 barriers of small molecules on Ru, Rh, Ir and NiAl, derived from measurements (three are those of functionals that match molecular beams, one of them RPBE), the mean absolute error was 0.41 eV (46% of the mean size) in rev-vdW-DF2, 0.50 (55%) in r²SCAN+rVV10, 0.35 (39%) in optB88-vdW and 0.16 (18%) in RPBE. On average rev-vdW-DF2 put the 7 from the gas 0.56 eV (77%) too low, the 5 splittings on the surface 0.29 eV (31%) too low and the 3 recombinations 0.28 eV (22%) too high. In rev-vdW-DF2, 29 differences between them of over 0.2 eV (0.87 on average) were 58% off, and 86% had the right sign. So rev-vdW-DF2 missed our pass mark (0.2 eV and 25%, with differences under 50% off and 85% right in sign). RPBE met it. Trends between faces are barely tested. No measured case had a halogen, a precursor or a large ligand, or was on Mo or a silicide.", "Against 9 binding energies of H, O and small molecules on Ru, Rh and Ir, derived from measurements, the mean absolute error was 0.33 eV (29% of the mean size) in rev-vdW-DF2, 0.49 (43%) in r²SCAN+rVV10, 0.33 (29%) in optB88-vdW and 0.29 (25%) in RPBE. In rev-vdW-DF2, all of them were too strong. RPBE's error is mostly that of NH₃ and two alkanes, which it binds too weakly or not at all. In rev-vdW-DF2, 7 differences between them of over 0.2 eV (0.61 on average) were 25% off, and 100% had the right sign. So rev-vdW-DF2 missed our pass mark (0.2 eV and 25%, with differences under 50% off and 85% right in sign). Trends between faces are barely tested. No measured case had a halogen, a precursor or a large ligand, or was on Mo or a compound."], "this_network": {"fragments": 64, "steps": {"with a saddle": 93, "with no saddle on their lowest proposed path": 1, "with an estimated top": 1}, "layers": 13}, "how_steps_are_given": "Each functional's list is the reaction energy and the barrier (electronic, in eV), and log10 of the rate constant per second at 200, 300 and 400 °C. All are for the bare face, and count from reactants that lie apart, so crowding changes them. A rate is the constant times each reactant's coverage, and a landing's is for one site at its dose's pressure. The bonds and the prefactor are rev-vdW-DF2's, and the prefactor goes with the electronic barrier at 300 °C. The lists of fastest steps rank only scissions, chosen transfers and desorption, and not additions or most other reverse steps, which may be faster.", "cycle": {"simulation": "rev-vdW-DF2's at 525 °C", "outcome": "self-limited growth, off the film's composition, with solid C favoured", "its last cycle's balance for each Ni atom, to two figures, without traces but with side reactions, which an endless supply of gas can make huge": "Ni(CH2CHCH2)Cp(g) + 2 SiH4(g) → NiSi2(s) + 3.9 C2H2(g) + 5 H2(g)", "route": "One closed route along that cycle's net flows, for one unit of NiSi2. Others run beside it, so its net reaction needn't be the balance.", "net": {"reaction": "Ni(CH2CHCH2)Cp(g) + 2 SiH4(g) → NiSi2(s) + 4 C2H2(g) + 5 H2(g)", "electronic energy, and free energy at 200, 300 and 400 °C with each gas at 1 bar, in eV": {"rev-vdW-DF2": [6.77, 2.24, 1.42, 0.59], "r²SCAN+rVV10": [7.3, 2.77, 1.95, 1.12], "optB88-vdW": [6.8, 2.27, 1.46, 0.62], "RPBE": [6.56, 2.03, 1.21, 0.38]}, "agreement": "The functionals agree on the sign at 300 °C, where they differ by up to 0.74 eV, or 49% of its mean size.", "by_other_methods": {"about": "Enthalpy at 298 K, partly from measurement. The gases and the solid's free atoms are in each method, in Gaussians, with rev-vdW-DF2's vibrations. The atoms condense by their elements' measured enthalpies of sublimation (CRC Handbook, 2000), and a compound forms from its elements in rev-vdW-DF2. It has no spin–orbit coupling, whose lowering of a heavy atom would put deposition further downhill. No rate or simulation uses it. Against the tabulated enthalpies of 12 reductions of gaseous halides and oxides by H₂, the mean absolute error was 0.46 eV (20% of the mean size) in ωB97M-V, 0.55 (23%) in ωB97M(2) and 0.35 (15%) in CCSD(T). So ωB97M-V missed our pass mark (0.5 eV and 15%). On the 26 reactions by which the slabs' methods were checked, the mean absolute error was 0.72 eV (21% of the mean size) in ωB97M-V, 0.85 (25%) in ωB97M(2) and 0.32 (9.4%) in CCSD(T). On the 3 that burn ligands, the mean absolute error was 1.68 eV (2.7% of the mean size) in ωB97M-V, 1.68 (2.7%) in ωB97M(2) and 0.32 (2.1%) in CCSD(T) (on the 1 that gave a value). No scored case had Rh or Ir. The double hybrid ωB97M(2) can break down on Ni and Co complexes: it gives 4.0 eV for Ni(CO)4 → Ni + 4 CO, over twice CCSD(T)'s 1.9. No scored case had Co.", "enthalpy_at_25_°C_eV": {"CCSD(T)": 5.83, "ωB97M-V": 5.37, "ωB97M(2)": 7.15}}}, "doses": [{"dose": "Ni(CH2CHCH2)Cp", "sum": "Ni(CH2CHCH2)Cp(g) + C2* + 2 Si* → NiSi2(s) + 2 cyclo[CCCHCHCH]* + 2 H2(g)", "steps": [{"step": "Ni(CH2CHCH2)Cp(g) → Ni(CH2CHCH2)(Cp)*", "rev-vdW-DF2": [-3.25, 0.0, 3.8, 3.8, 3.7], "r²SCAN+rVV10": [-3.56, 0.0, 3.8, 3.8, 3.7], "optB88-vdW": [-3.1, 0.0, 3.8, 3.8, 3.7], "RPBE": [-1.29, 0.0, 3.8, 3.8, 3.7]}, {"step": "Ni(CH2CHCH2)(Cp)* → Ni(Cp)* + CH2CHCH2*", "rev-vdW-DF2": [-0.4, 0.18, 11.0, 11.3, 11.6], "r²SCAN+rVV10": [-0.34, 0.22, 10.6, 11.0, 11.3], "optB88-vdW": [-0.49, 0.14, 11.4, 11.7, 11.9], "RPBE": [-0.64, 0.14, 11.4, 11.6, 11.9], "bonds_at_the_saddle": "Ni–C 2.07 Å", "log10_prefactor": 12.9}, {"step": "Ni(Cp)* → Ni* + (Cp)*", "rev-vdW-DF2": [0.34, 0.6, 6.6, 7.8, 8.6], "r²SCAN+rVV10": [0.47, 0.65, 6.0, 7.3, 8.2], "optB88-vdW": [0.32, 0.58, 6.8, 7.9, 8.7], "RPBE": [0.31, 0.54, 7.2, 8.2, 9.0], "bonds_at_the_saddle": "Ni–C 2.86 Å", "log10_prefactor": 13.0}, {"step": "(Cp)* → cyclo[CCHCHCHCH]* + H*", "rev-vdW-DF2": [0.65, 1.02, 2.5, 4.3, 5.6], "r²SCAN+rVV10": [0.5, 0.87, 4.2, 5.7, 6.7], "optB88-vdW": [0.74, 1.11, 1.6, 3.5, 4.9], "RPBE": [0.62, 1.07, 2.0, 3.9, 5.2], "bonds_at_the_saddle": "C–H 1.82 Å", "log10_prefactor": 13.3}, {"step": "cyclo[CCHCHCHCH]* → cyclo[CCCHCHCH]* + H*", "rev-vdW-DF2": [0.2, 0.76, 6.9, 8.1, 8.9], "r²SCAN+rVV10": [0.19, 0.83, 6.1, 7.4, 8.3], "optB88-vdW": [0.21, 0.79, 6.6, 7.8, 8.7], "RPBE": [0.29, 0.81, 6.4, 7.7, 8.5], "bonds_at_the_saddle": "C–H 1.85 Å", "log10_prefactor": 14.8}, {"step": "CH2CHCH2* → CH2CHCH* + H*", "rev-vdW-DF2": [0.63, 0.92, 4.5, 5.9, 7.0], "r²SCAN+rVV10": [0.54, 0.92, 4.5, 5.9, 7.0], "optB88-vdW": [0.7, 0.98, 3.8, 5.3, 6.5], "RPBE": [0.73, 1.1, 2.5, 4.3, 5.6], "bonds_at_the_saddle": "C–H 1.99 Å", "log10_prefactor": 14.0}, {"step": "CH2CHCH* → CHCHCH* + H*", "rev-vdW-DF2": [0.05, 0.55, 8.5, 9.3, 9.8], "r²SCAN+rVV10": [-0.02, 0.56, 8.3, 9.1, 9.7], "optB88-vdW": [0.14, 0.6, 7.9, 8.8, 9.5], "RPBE": [0.14, 0.66, 7.2, 8.3, 9.0], "bonds_at_the_saddle": "C–H 1.71 Å", "log10_prefactor": 14.1}, {"step": "CHCHCH* + C2* → CHCHCHCC*", "rev-vdW-DF2": [-0.35, 0.98, 2.4, 4.2, 5.5], "r²SCAN+rVV10": [-0.33, 1.14, 0.7, 2.8, 4.3], "optB88-vdW": [-0.4, 0.94, 2.8, 4.5, 5.8], "RPBE": [-0.22, 1.0, 2.2, 4.0, 5.3], "bonds_at_the_saddle": "C–C 2.08 Å", "log10_prefactor": 12.8}, {"step": "CHCHCHCC* → cyclo[CCCHCHCH]*", "rev-vdW-DF2": [-0.79, 0.51, 7.8, 8.7, 9.3], "r²SCAN+rVV10": [-0.66, 0.66, 6.1, 7.3, 8.1], "optB88-vdW": [-0.82, 0.49, 7.9, 8.8, 9.4], "RPBE": [-0.89, 0.45, 8.3, 9.1, 9.7], "bonds_at_the_saddle": "C–C 2.10 Å", "log10_prefactor": 13.1}, {"step": "2 H* → H2*", "times": "2", "rev-vdW-DF2": [-0.04, 0.4, 9.3, 10.1, 10.7], "r²SCAN+rVV10": [-0.05, 0.37, 9.7, 10.4, 10.9], "optB88-vdW": [-0.09, 0.4, 9.4, 10.2, 10.7], "RPBE": [-0.01, 0.47, 8.7, 9.6, 10.2], "bonds_at_the_saddle": "H–H 1.59 Å", "log10_prefactor": 13.7}, {"step": "H2* → H2(g)", "times": "2", "rev-vdW-DF2": [0.58, 0.58, 9.0, 9.9, 10.6], "r²SCAN+rVV10": [0.73, 0.73, 7.4, 8.6, 9.5], "optB88-vdW": [0.52, 0.52, 9.7, 10.5, 11.1], "RPBE": [0.37, 0.37, 11.2, 11.7, 12.1], "log10_prefactor": 15.0}, {"step": "Ni* → Ni(s)", "reaction_energy_eV": {"rev-vdW-DF2": -0.06, "r²SCAN+rVV10": -0.2, "optB88-vdW": -0.02, "RPBE": 0.08}}, {"step": "1/2 Ni(s) + Si* → 1/2 NiSi2(s)", "times": "2", "reaction_energy_eV": {"rev-vdW-DF2": -0.05, "r²SCAN+rVV10": -0.16, "optB88-vdW": -0.03, "RPBE": 0.04}}]}, {"dose": "SiH4", "sum": "2 cyclo[CCCHCHCH]* + 2 SiH4(g) → 4 C2H2(g) + 3 H2(g) + C2* + 2 Si*", "steps": [{"step": "cyclo[CCCHCHCH]* → CHCHCHCC*", "times": "2", "rev-vdW-DF2": [0.79, 1.3, -0.2, 2.1, 3.8], "r²SCAN+rVV10": [0.66, 1.32, -0.5, 1.9, 3.6], "optB88-vdW": [0.82, 1.32, -0.4, 1.9, 3.6], "RPBE": [0.89, 1.35, -0.7, 1.7, 3.4], "bonds_at_the_saddle": "C–C 2.10 Å", "log10_prefactor": 13.5}, {"step": "CHCHCHCC* → CHCHCH* + C2*", "times": "2", "rev-vdW-DF2": [0.35, 1.33, -0.2, 2.1, 3.8], "r²SCAN+rVV10": [0.33, 1.47, -1.8, 0.8, 2.7], "optB88-vdW": [0.4, 1.34, -0.3, 2.0, 3.7], "RPBE": [0.22, 1.22, 0.9, 3.1, 4.6], "bonds_at_the_saddle": "C–C 2.08 Å", "log10_prefactor": 13.8}, {"step": "CHCHCH* → CHCHC* + H*", "times": "2", "rev-vdW-DF2": [0.21, 0.65, 7.5, 8.5, 9.3], "r²SCAN+rVV10": [0.17, 0.62, 7.8, 8.8, 9.4], "optB88-vdW": [0.32, 0.76, 6.3, 7.5, 8.4], "RPBE": [0.3, 0.79, 6.0, 7.2, 8.2], "bonds_at_the_saddle": "C–H 1.74 Å", "log10_prefactor": 14.2}, {"step": "CHCHC* → CHC* + CH*", "times": "2", "rev-vdW-DF2": [1.14, 1.95, -6.1, -2.6, -0.1], "r²SCAN+rVV10": [1.21, 1.99, -6.6, -3.0, -0.5], "optB88-vdW": [1.05, 1.92, -5.8, -2.3, 0.1], "RPBE": [1.13, 2.0, -6.6, -3.0, -0.5], "bonds_at_the_saddle": "C–C 2.08 Å", "log10_prefactor": 14.5}, {"step": "SiH4(g) → SiH4*", "times": "2", "rev-vdW-DF2": [-1.7, 0.0, 5.2, 5.1, 5.1], "r²SCAN+rVV10": [-2.01, 0.0, 5.2, 5.1, 5.1], "optB88-vdW": [-1.55, 0.0, 5.2, 5.1, 5.1], "RPBE": [-1.1, 0.0, 5.2, 5.1, 5.1]}, {"step": "SiH4* → SiH3* + H*", "times": "2", "rev-vdW-DF2": [-0.44, 0.1, 12.1, 12.2, 12.3], "r²SCAN+rVV10": [-0.53, 0.15, 11.6, 11.8, 12.0], "optB88-vdW": [-0.3, 0.09, 12.2, 12.3, 12.4], "RPBE": [-0.38, 0.02, 13.0, 13.0, 13.0], "bonds_at_the_saddle": "Si–H 2.10 Å", "log10_prefactor": 13.1}, {"step": "SiH3* → SiH2* + H*", "times": "2", "rev-vdW-DF2": [0.37, 0.37, 9.9, 10.5, 11.0], "r²SCAN+rVV10": [0.43, 0.43, 9.4, 10.1, 10.7], "optB88-vdW": [0.39, 0.41, 9.6, 10.3, 10.8], "RPBE": [0.35, 0.37, 9.9, 10.5, 11.0], "bonds_at_the_saddle": "Si–H 2.37 Å", "log10_prefactor": 13.8}, {"step": "SiH2* → SiH* + H*", "times": "2", "rev-vdW-DF2": [0.03, 0.34, 10.3, 10.8, 11.2], "r²SCAN+rVV10": [0.02, 0.41, 9.5, 10.2, 10.7], "optB88-vdW": [0.06, 0.37, 9.9, 10.5, 10.9], "RPBE": [-0.06, 0.3, 10.6, 11.1, 11.5], "bonds_at_the_saddle": "Si–H 2.30 Å", "log10_prefactor": 13.8}, {"step": "SiH* → Si* + H*", "times": "2", "rev-vdW-DF2": [-0.02, 0.22, 11.4, 11.7, 12.0], "r²SCAN+rVV10": [0.17, 0.29, 10.7, 11.1, 11.5], "optB88-vdW": [0.01, 0.29, 10.7, 11.2, 11.5], "RPBE": [-0.05, 0.37, 9.9, 10.5, 10.9], "bonds_at_the_saddle": "Si–H 1.91 Å", "log10_prefactor": 13.7}, {"step": "CH* → C* + H*", "times": "2", "rev-vdW-DF2": [0.66, 1.14, 2.7, 4.7, 6.0], "r²SCAN+rVV10": [0.6, 1.11, 3.1, 5.0, 6.3], "optB88-vdW": [0.8, 1.27, 1.4, 3.6, 5.1], "RPBE": [0.64, 1.18, 2.4, 4.4, 5.8], "bonds_at_the_saddle": "C–H 1.90 Å", "log10_prefactor": 14.7}, {"step": "2 C* → C2*", "rev-vdW-DF2": [-1.12, 1.1, 1.5, 3.5, 5.0], "r²SCAN+rVV10": [-0.98, 1.32, -0.9, 1.6, 3.3], "optB88-vdW": [-1.23, 1.04, 2.2, 4.1, 5.4], "RPBE": [-1.25, 1.0, 2.6, 4.4, 5.7], "bonds_at_the_saddle": "C–C 2.20 Å", "log10_prefactor": 13.2}, {"step": "C2* + H* → CHC*", "times": "2", "rev-vdW-DF2": [-0.34, 0.51, 7.5, 8.5, 9.2], "r²SCAN+rVV10": [-0.3, 0.52, 7.5, 8.4, 9.1], "optB88-vdW": [-0.47, 0.52, 7.4, 8.4, 9.1], "RPBE": [-0.39, 0.58, 6.8, 7.9, 8.7], "bonds_at_the_saddle": "C–H 1.72 Å", "log10_prefactor": 13.0}, {"step": "CHC* + H* → C2H2*", "times": "4", "rev-vdW-DF2": [-0.55, 0.5, 7.0, 7.9, 8.5], "r²SCAN+rVV10": [-0.6, 0.5, 6.9, 7.8, 8.5], "optB88-vdW": [-0.57, 0.58, 6.1, 7.2, 7.9], "RPBE": [-0.5, 0.65, 5.4, 6.6, 7.4], "bonds_at_the_saddle": "C–H 1.88 Å", "log10_prefactor": 12.3}, {"step": "C2H2* → C2H2(g)", "times": "4", "rev-vdW-DF2": [2.09, 2.09, -4.4, -0.6, 2.0], "r²SCAN+rVV10": [2.37, 2.37, -7.4, -3.2, -0.2], "optB88-vdW": [1.97, 1.97, -3.1, 0.4, 2.9], "RPBE": [1.43, 1.43, 2.6, 5.2, 6.9], "log10_prefactor": 17.7}, {"step": "2 H* → H2*", "times": "3", "values": "as above"}, {"step": "H2* → H2(g)", "times": "3", "values": "as above"}]}]}, "competing_reactions": {"fastest_steps_of_each_reactant_and_ligand": {"Ni(CH2CHCH2)(Cp)*": [{"step": "Ni(CH2CHCH2)(Cp)* → Ni(CH2CHCH2)* + (Cp)*", "rev-vdW-DF2": [-0.08, 0.27, 10.8, 11.3, 11.7], "r²SCAN+rVV10": [-0.08, 0.26, 11.0, 11.4, 11.7], "optB88-vdW": [-0.08, 0.28, 10.7, 11.2, 11.6], "RPBE": [-0.21, 0.19, 11.7, 12.1, 12.3], "bonds_at_the_saddle": "Ni–C 3.15 Å", "log10_prefactor": 13.7}, {"step": "Ni(CH2CHCH2)(Cp)* → Ni(Cp)* + CH2CHCH2*", "values": "as above"}, {"step": "Ni(CH2CHCH2)(Cp)* → Ni(CH2CHCH)(Cp)* + H*", "rev-vdW-DF2": [0.17, 0.45, 9.5, 10.0, 10.4], "r²SCAN+rVV10": [0.12, 0.44, 9.6, 10.1, 10.5], "optB88-vdW": [0.26, 0.53, 8.6, 9.3, 9.8], "RPBE": [0.23, 0.53, 8.6, 9.3, 9.8], "bonds_at_the_saddle": "C–H 1.66 Å", "log10_prefactor": 14.0}, {"step": "Ni(CH2CHCH2)(Cp)* → Ni(CH2CHCH2)Cp(g)", "rev-vdW-DF2": [3.25, 3.25, -15.7, -9.7, -5.5], "r²SCAN+rVV10": [3.56, 3.56, -19.0, -12.4, -7.8], "optB88-vdW": [3.1, 3.1, -14.1, -8.4, -4.4], "RPBE": [1.29, 1.29, 5.2, 7.6, 9.2], "log10_prefactor": 18.9}], "SiH4*": [{"step": "SiH4* → SiH3* + H*", "values": "as above"}, {"step": "SiH4* → SiH4(g)", "rev-vdW-DF2": [1.7, 1.7, -2.0, 1.0, 3.2], "r²SCAN+rVV10": [2.01, 2.01, -5.3, -1.7, 0.8], "optB88-vdW": [1.55, 1.55, -0.4, 2.4, 4.3], "RPBE": [1.1, 1.1, 4.4, 6.3, 7.6], "log10_prefactor": 16.0}], "CH2CHCH2*": [{"step": "CH2CHCH2* → CH2CHCH* + H*", "values": "as above"}, {"step": "CH2CHCH2* → CH2CCH2* + H*", "rev-vdW-DF2": [0.74, 1.2, 1.6, 3.5, 4.9], "r²SCAN+rVV10": [0.72, 1.16, 2.0, 3.9, 5.2], "optB88-vdW": [0.85, 1.36, -0.1, 2.1, 3.7], "RPBE": [0.84, 1.43, -0.9, 1.5, 3.1], "bonds_at_the_saddle": "C–H 1.89 Å", "log10_prefactor": 14.1}, {"step": "CH2CHCH2* → CH2CH* + CH2*", "rev-vdW-DF2": [0.84, 1.21, 0.1, 2.2, 3.8], "r²SCAN+rVV10": [0.72, 1.18, 0.4, 2.5, 4.0], "optB88-vdW": [0.83, 1.28, -0.6, 1.6, 3.3], "RPBE": [0.9, 1.32, -1.1, 1.3, 2.9], "bonds_at_the_saddle": "C–C 2.10 Å", "log10_prefactor": 12.9}], "(Cp)*": [{"step": "(Cp)* → cyclo[CCHCHCHCH]* + H*", "values": "as above"}, {"step": "(Cp)* → CHCHCHCHCH*", "rev-vdW-DF2": [0.86, 1.07, 1.0, 2.9, 4.3], "r²SCAN+rVV10": [0.86, 1.11, 0.6, 2.6, 4.0], "optB88-vdW": [0.87, 1.1, 0.7, 2.7, 4.1], "RPBE": [0.92, 1.13, 0.4, 2.4, 3.9], "bonds_at_the_saddle": "C–C 2.09 Å", "log10_prefactor": 12.4}]}, "the_precursor_alone": {"about": "One dose and purge of the precursor on the clean face at 400 °C, in rev-vdW-DF2's simulation.", "gases_given_off_less_taken_up_per_nm2": {"H2(g)": 5.1, "Ni(CH2CHCH2)Cp(g)": -2.6, "CpH(g)": 0.13, "CH3CHCH2(g)": 0.086}, "left_on_each_nm2": {"CHCHC*": 2.2, "cyclo[CCCHCHCH]*": 1.6, "Ni*": 1.5, "cyclo[CH(Si)CHCHCHCH]*": 0.99}, "one_of_its_routes": "Ni(CH2CHCH2)Cp(g) → Ni* + cyclo[CCCHCHCH]* + CHCHC* + 5/2 H2(g)", "steps": [{"step": "Ni(CH2CHCH2)Cp(g) → Ni(CH2CHCH2)(Cp)*", "values": "as above"}, {"step": "Ni(CH2CHCH2)(Cp)* → Ni(CH2CHCH)(Cp)* + H*", "values": "as above"}, {"step": "Ni(CH2CHCH)(Cp)* → Ni(Cp)* + CH2CHCH*", "rev-vdW-DF2": [0.05, 0.38, 9.3, 10.0, 10.5], "r²SCAN+rVV10": [0.09, 0.4, 9.1, 9.9, 10.4], "optB88-vdW": [-0.05, 0.37, 9.4, 10.1, 10.6], "RPBE": [-0.13, 0.35, 9.7, 10.3, 10.8], "bonds_at_the_saddle": "Ni–C 2.66 Å", "log10_prefactor": 13.4}, {"step": "Ni(Cp)* → Ni(cyclo[CCHCHCHCH])* + H*", "rev-vdW-DF2": [0.58, 0.79, 6.1, 7.2, 8.1], "r²SCAN+rVV10": [0.54, 0.74, 6.5, 7.6, 8.4], "optB88-vdW": [0.72, 0.96, 4.2, 5.8, 6.8], "RPBE": [0.68, 0.96, 4.2, 5.7, 6.8], "bonds_at_the_saddle": "C–H 1.91 Å", "log10_prefactor": 14.2}, {"step": "Ni(cyclo[CCHCHCHCH])* → Ni* + cyclo[CCHCHCHCH]*", "rev-vdW-DF2": [0.41, 0.71, 4.7, 6.1, 7.0], "r²SCAN+rVV10": [0.43, 0.78, 4.0, 5.4, 6.5], "optB88-vdW": [0.34, 0.64, 5.4, 6.7, 7.5], "RPBE": [0.25, 0.64, 5.5, 6.7, 7.6], "bonds_at_the_saddle": "Ni–C 3.31 Å", "log10_prefactor": 12.3}, {"step": "cyclo[CCHCHCHCH]* → cyclo[CCCHCHCH]* + H*", "values": "as above"}, {"step": "CH2CHCH* → CHCHCH* + H*", "values": "as above"}, {"step": "CHCHCH* → CHCHC* + H*", "values": "as above"}, {"step": "2 H* → H2*", "times": "5/2", "values": "as above"}, {"step": "H2* → H2(g)", "times": "5/2", "values": "as above"}]}, "by_thermodynamics": {"about": "Each reactant's most favourable overall reaction by itself or with the film, whatever its rate, among the calculated solids and this network's gases, by rev-vdW-DF2's free energy at 300 °C.", "Ni(CH2CHCH2)Cp": {"reaction": "12/7 Ni2Si(s) + Ni(CH2CHCH2)Cp(g) → 1/7 Ni31Si12(s) + 11/2 C(s) + 5/2 CH4(g)", "electronic energy, and free energy at 200, 300 and 400 °C with each gas at 1 bar, in eV": {"rev-vdW-DF2": [-4.57, -5.32, -5.46, -5.59], "r²SCAN+rVV10": [-4.67, -5.41, -5.55, -5.68], "optB88-vdW": [-4.69, -5.43, -5.57, -5.7], "RPBE": [-3.77, -4.51, -4.65, -4.78]}, "agreement": "The functionals agree on the sign at 300 °C, where they differ by up to 0.92 eV, or 17% of its mean size."}, "SiH4": {"reaction": "Ni2Si(s) + SiH4(g) → 2 NiSi(s) + 2 H2(g)", "electronic energy, and free energy at 200, 300 and 400 °C with each gas at 1 bar, in eV": {"rev-vdW-DF2": [-0.6, -1.09, -1.18, -1.27], "r²SCAN+rVV10": [-0.51, -1.0, -1.09, -1.19], "optB88-vdW": [-0.48, -0.97, -1.06, -1.16], "RPBE": [-0.32, -0.81, -0.9, -0.99]}, "agreement": "The functionals agree on the sign at 300 °C, where they differ by up to 0.28 eV, or 26% of its mean size."}}, "decomposition_in_the_gas": {"method": "Single points in Gaussian bases in our DFT code, on PBE0-D3(BJ) structures, for the single steps that a search with the learned potential OrbMol-v2 found likeliest. Saddles have transition-state theory's rates, and bonds that break without one a ceiling, from rejoining at every collision. The rates are for 10 Pa of the vapour in 100 Pa of N2, and are forward ones alone, so less is lost where the products rejoin. Surfaces, chains and routes of several steps aren't counted, and can be far faster. Against 5 measured rates of silanes' and aluminium alkyls' eliminations at high pressure, the rates were off by a mean factor of 18.1 in ωB97M-V, 19.8 in PBE0-D3(BJ) and 86.0 in r²SCAN-D4. As free-energy barriers, in ωB97M-V, 8 differences between them of over 0.2 eV (0.68 on average) were 29% off, and 100% had the right sign. So ωB97M-V missed our pass mark (tenfold, with differences under 50% off and 85% right in sign). No transition metal's rate was checked, nor the slowing at low pressure. These rates aren't in the simulation.", "Ni(CH2CHCH2)Cp": {"fastest_at_400_°C": "Ni(CH2CHCH2)Cp → NiHCp + CH2CCH2", "doubts": ["Some of these results are doubtful; see the notes after them."], "log10 of a ceiling on the calculated channels' forward rate per second at 200, 300 and 400 °C": {"ωB97M-V": [-7.3, -2.6, 0.7], "PBE0-D3(BJ)": [-8.6, -3.6, -0.2], "r²SCAN-D4": [-12.4, -6.8, -2.9], "ωB97M(2)": [-23.1, -15.6, -10.4], "CCSD(T)": [-15.0, -8.9, -4.7]}, "notes_on_the_results": {"doubts": ["The fastest channel, Ni(CH2CHCH2)Cp → NiHCp + CH2CCH2, needs a change of spin, so its real rate may be lower by many powers of ten.", "ωB97M-V's energy of Ni(CH2CHCH2)Cp → NiHCp + CH2CCH2 is 70 kJ/mol below CCSD(T)'s 337 (both electronic), so the main value is unsure.", "The energy of Ni(CH2CHCH2)Cp → NiHCp + CH2CCH2 by ωB97M(2) lies 97 kJ/mol outside the other functionals' 267 to 313 (all electronic). Either side may be wrong."]}}, "SiH4": {"fastest_at_400_°C": "SiH4 → SiH2 + H2", "doubts": ["This molecule is one of the check's. At 837 °C and high pressure, ωB97M-V's rate for single molecules is 7.4 times too slow."], "log10 of the calculated channels' forward rate per second at 200, 300 and 400 °C": {"ωB97M-V": [-13.9, -9.4, -6.3], "PBE0-D3(BJ)": [-14.8, -10.2, -6.9], "r²SCAN-D4": [-15.2, -10.5, -7.2], "ωB97M(2)": [-14.9, -10.2, -7.0], "CCSD(T)": [-14.4, -9.8, -6.7]}}}}, "simulated_growth": {"about": "Simulated every 25 °C. Growth is the metal's atoms a nm² in the last cycle, and counts from 0.15. It's unlimited, as in chemical vapour deposition, if it's over 30 or if a dose of the precursor by itself still deposits over a quarter as much after 200 to 1,900 s of it, on the shared steps, which lack any traps or routes that this cycle's add. That deposit may then still be changing, by tenfold or more. What one reactant deposits otherwise is named at about that share, and etching is a net loss of the metal. Such rates assume an endless supply of gas. Self-limited growth needn't be saturated, since the cycle may clear the residues that stop a reactant by itself. A window is where growth is self-limited, the metal's share of the deposit is within 9 at.% of the film's, the precursor doesn't go on depositing with its residues, and no foreign solid is named. One is named only if it's favoured at the end of every dose (in unlimited growth, of the precursor's), among the elements and the incomplete set of compounds, nearly all binary, that were calculated. The face also has to hold over one atom a nm² of each of its foreign elements, even if only in whole ligands, so a solid may be favoured within a window too. Of several, the one that gains most for each of its atoms is named, though another may be more stable. All four functionals put every checked deposition from a halide, a carbonyl or RuO4 too far uphill, by about half of its enthalpy's mean size, so a lack of growth, or etching, may be false even where they agree.", "doubt": "Any metal from the precursor by itself grows at this compound face's rates, though it would soon cover the face, so such growth may be false. As the precursor lands, a ligand already lets go of much of its hold on the metal, so its binding includes that, and its first barriers aren't those of the whole molecule. Whether a search finds such a form is partly chance, and can make similar precursors' binding differ by over 2 eV. The precursor's carbon has no sink in the model's main runs, so any that stays shuts the face, and limits the growth by assumption. A lack of deposition by the precursor alone, or a window's upper end, is therefore no sign that it's stable. In the other limit, if its carbon can also become graphite with no barrier, which may be too easy, the precursor alone first goes on depositing at 475 °C in rev-vdW-DF2. Only bare C atoms and chains become graphite, so any other fragments can jam the face, and delay that by over 100 K. Near or below the simulated amounts of Si*, DFT's layers rebuild the face or react, so their saturation is unsure, and a real face may go on reacting.", "rev-vdW-DF2": {"outcomes": {"50 to 500 °C": "no growth of Ni2Si, with solid C favoured", "525 to 650 °C": "self-limited growth, off the film's composition, with solid C favoured"}, "°C": [100, 150, 200, 250, 300, 350, 400], "Ni in a cycle": [0, 0, 0, 0, 0, 0, 0], "Si in a cycle": [0, 0, 0, 0, 0, 0, 0], "Ni from the precursor alone, with no sink for its carbon": [0.011, 0, 0, 0, 0, 0, 0], "Ni from the precursor alone, if its residues can form solids, and its carbon graphite, with no barrier": [0.011, 0, 0, 0, 0, 0, 0.0099], "still_changing_in_the_last_cycle": "50 to 75 °C", "earlier_cycles_that_did_grow_where_the_last_doesn't,_if_ten_or_more": {"50 °C": 19, "75 °C": 12}, "C left in broken ligands by its first dose": [12, 15, 18, 19, 19, 20, 20], "at_400_°C_where_the_cycles_give_no_growth": {"left_on_each_nm2": {"Si*": 16, "cyclo[CCCHCHCH]*": 3.8, "C2*": 0.17}, "most_limiting_step": "None was found within a few cycles, but making CHC* + H* → C2H2* ten times faster both ways helps later. Over the last 20 of 200 more cycles the mean growth is 0.00049 with that haste, and 6.7e-05 without. No other step was followed so long."}}, "r²SCAN+rVV10": {"outcomes": {"50 °C": "self-limited growth, off the film's composition", "75 to 100 °C": "no growth of Ni2Si", "125 °C": "no growth of Ni2Si, with solid SiC favoured", "150 to 500 °C": "no growth of Ni2Si, with solid C favoured", "525 to 650 °C": "self-limited growth, off the film's composition, with solid C favoured"}, "°C": [100, 150, 200, 250, 300, 350, 400], "Ni in a cycle": [0, 0, 0, 0, 0, 0, 0], "Si in a cycle": [0, 0, 0, 0, 0, 0, 0], "Ni from the precursor alone, with no sink for its carbon": [0.0058, 0, 0, 0, 0, 0, 0], "Ni from the precursor alone, if its residues can form solids, and its carbon graphite, with no barrier": [0.0058, 0, 0, 0, 0, 0, 0.011], "still_changing_in_the_last_cycle": "75 °C", "earlier_cycles_that_did_grow_where_the_last_doesn't,_if_ten_or_more": {"75 °C": 17, "100 °C": 10}, "C left in broken ligands by its first dose": [13, 14, 15, 17, 18, 19, 19]}, "optB88-vdW": {"outcomes": {"50 °C": "no growth of Ni2Si, with solid C favoured", "75 to 100 °C": "self-limited growth, off the film's composition, with solid C favoured", "125 to 650 °C": "no growth of Ni2Si, with solid C favoured"}, "°C": [100, 150, 200, 250, 300, 350, 400], "Ni in a cycle": [0.24, 0, 0, 0, 0, 0, 0], "Si in a cycle": [0.48, 0, 0, 0, 0, 0, 0], "Ni from the precursor alone, with no sink for its carbon": [0.014, 0, 0, 0, 0, 0, 0], "Ni from the precursor alone, if its residues can form solids, and its carbon graphite, with no barrier": [0.014, 0, 0, 0, 0, 0, 0.021], "still_changing_in_the_last_cycle": "575 °C", "C left in broken ligands by its first dose": [11, 15, 19, 21, 21, 21, 21], "at_50_°C_where_the_cycles_give_no_growth": {"left_on_each_nm2": {"Si*": 15, "(Cp)*": 3.2, "CHCHC*": 0.26, "cyclo[CCCHCHCH]*": 0.23}, "most_limiting_step": "(Cp)* + H* → CpH*, in the dose and purge of SiH4. Its barrier on the bare face is 0.73 eV. Made ten times faster both ways, it raises the growth a few cycles later from 0.075 to 0.23, the most of 13 tried that pile up no residue. Over the last 20 of 200 more cycles the mean growth is 0.23 with that haste, and 0.075 without."}}, "RPBE": {"outcomes": {"50 to 75 °C": "no growth of Ni2Si", "100 °C": "no growth of Ni2Si, with solid SiC favoured", "125 to 650 °C": "no growth of Ni2Si, with solid C favoured"}, "°C": [100, 150, 200, 250, 300, 350, 400], "Ni in a cycle": [0.033, 0, 0, 0, 0, 0, 0], "Si in a cycle": [0.066, 0, 0, 0, 0, 0, 0], "Ni from the precursor alone, with no sink for its carbon": [0.029, 0, 0, 0, 0, 0, 0], "Ni from the precursor alone, if its residues can form solids, and its carbon graphite, with no barrier": [0.029, 0, 0, 0, 0, 0, 0.0054], "still_changing_in_the_last_cycle": "500 °C", "C left in broken ligands by its first dose": [5.8, 9.4, 12, 11, 10, 10, 10], "at_400_°C_where_the_cycles_give_no_growth": {"left_on_each_nm2": {"Si*": 15, "cyclo[CCCHCHCH]*": 2.2, "C2*": 0.28}, "most_limiting_step": "The face is still slowly filling with C, of which the doses remove less than they bring."}}, "rev-vdW-DF2, if every adsorbate crowds every other": {"50 to 375 °C": "no growth of Ni2Si", "400 to 425 °C": "no growth of Ni2Si; the precursor by itself deposits more if its residues can form Ni3C (which is unstable to its elements at 300 °C, and so stands for an impure film)", "450 to 500 °C": "no growth of Ni2Si", "525 °C": "no growth of Ni2Si; the precursor by itself deposits more if its residues can form Ni3C (which is unstable to its elements at 300 °C, and so stands for an impure film)", "550 °C": "no growth of Ni2Si", "575 to 600 °C": "no growth of Ni2Si; the precursor by itself deposits more if its residues can form Ni3C (which is unstable to its elements at 300 °C, and so stands for an impure film)", "625 to 650 °C": "no growth of Ni2Si"}}, "one_simulated_cycle": {"about": "Cycle 23 of rev-vdW-DF2's simulation at 525 °C, on each nm². Only the largest amounts are given.", "doses": [{"dose": "Ni(CH2CHCH2)Cp", "gases_given_off_less_taken_up": {"H2(g)": 0.61, "C2H2(g)": 0.56, "Ni(CH2CHCH2)Cp(g)": -0.55, "CH3CHCH2(g)": 0.009, "CH2CCH2(g)": 0.0084}, "left_after_its_purge": {"Si*": 15, "C2*": 5.5, "cyclo[CCCHCHCH]*": 1.3}, "change_in_solids": {"NiSi2(s)": 0.49, "NiSi(s)": 0.058}}, {"dose": "SiH4", "gases_given_off_less_taken_up": {"H2(g)": 2.1, "C2H2(g)": 1.6, "SiH4(g)": -1.1}, "left_after_its_purge": {"Si*": 16, "C2*": 6.4, "cyclo[CCCHCHCH]*": 0.26}, "change_in_solids": {"NiSi2(s)": 0.061, "NiSi(s)": -0.058}}]}, "simulated_window_up_to_400_°C": {"rev-vdW-DF2": "none", "r²SCAN+rVV10": "none", "optB88-vdW": "none", "RPBE": "none", "agreement": "No functional has one.", "rev-vdW-DF2, if every adsorbate crowds every other": "none", "self-limited growth, without the window's other conditions": {"rev-vdW-DF2": "none", "r²SCAN+rVV10": "50 °C", "optB88-vdW": "75 to 100 °C", "RPBE": "none"}}}